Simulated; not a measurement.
{"formula": "SrMn2CrF8", "space_group": "Cmmm", "property": "band gap and magnetic moments under pressure", "method": {"name": "r²SCAN+U (U = 1.7 eV on Mn and 1 eV on Cr), from cells of slightly less and more volume with the shape and atoms relaxed, at 0 K", "program": "dft", "known_error": "In our tests of r²SCAN on nine mostly stiff crystals without moments, the gap's dE/d ln V was on average 1.0 eV from the measured one and its dE/dP 7 meV per GPa, though a soft crystal's error per GPa can be many times that, and those tests say nothing of a magnet's slopes."}, "notes": ["The remaining notes are on the crystal's structure and ground state.", "In our tests on five chlorides and bromides, the gap in r²SCAN with a U was up to 1.5 eV too narrow. We have tested no fluoride, whose gap may be several eV too narrow.", "r²SCAN+U can choose the wrong magnetic order, or give one to a crystal that really has none."], "values": {"gap_slope_with_pressure_meV_per_GPa": -58.0, "gap_slope_with_log_volume_eV": 4.16, "least_direct_gap_slope_with_log_volume_eV": 3.7, "log_moment_slope_with_log_volume": 0.07, "hydrostatic_bulk_modulus_GPa": 71.7}, "structure": {"cell": {"a": 7.025, "b": 7.389, "c": 6.79}, "sites": [["Sr", "2a", 0, 0, 0], ["Mn", "4l", 0, 0.5, 0.2631], ["Cr", "2d", 0, 0, 0.5], ["F", "4i", 0, 0.327, 0], ["F", "4j", 0, 0.3159, 0.5], ["F", "8o", 0.1983, 0, 0.2843]], "relaxed_in": "r²SCAN+U (U = 1.7 eV on Mn and 1 eV on Cr)", "starting_structure": "a calculated one from the Alexandria database"}, "ground_state": {"method": "r²SCAN+U", "program": "dft", "energy_above_hull_meV_per_atom": 78, "band_gap_eV": 1.79, "magnetic_order": "antiferromagnetic"}, "notes_on_the_results": {"notes": ["With 2% less and more volume (steps of 0.02 in ln V), and the shape and atoms relaxed, in the same magnetic order, the pressure changes by +1.52 and −1.35 GPa, which is a bulk modulus of 71.7 GPa. Each 1% of volume changes a by 0.36%, b by 0.49% and c by 0.15%.", "The r²SCAN+U gap changes by −85 meV when squeezed and by +82 meV when stretched, so dE/d ln V is 4.16 eV and dE/dP is −58.0 meV per GPa.", "The least direct gap changes by −75 meV when squeezed and by +73 meV when stretched, so its dE/d ln V is 3.70 eV and its dE/dP is −51.6 meV per GPa.", "The integral of the spin density's size, which is 1.15 μB per atom, changes by −0.15% when squeezed and by +0.15% when stretched, so d ln m/d ln V is 0.07."]}, "run_times": {"this_property": ["r²SCAN+U relaxation in a fixed cell, 6 runs (24 atoms, 144 k-points, spin-polarised): from 17 s to 34 s (both of those: 3 steps) on 16 vCPUs, summing to 2.4 min.", "r²SCAN+U single point with band energies, 3 runs (24 atoms, 144 k-points, bands at 21 k-points, spin-polarised): 9 to 28 s each on 16 vCPUs, summing to 62 s.", "Together these used 55 vCPU-minutes."]}}